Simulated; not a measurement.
{"formula": "AuIn4S3", "space_group": "Pmmn", "property": "band gap", "method": {"name": "HSE06, without phonons or spin–orbit coupling, but for the values that name the coupling", "program": "dft", "known_error": "In our tests HSE06 closed several narrow gaps, of up to 0.3 eV, and an optical one of 0.75 eV. A zero can also be false where the real crystal has a lower symmetry."}, "notes": ["The calculation keeps the crystal's symmetry, so it could miss a gap that needs orbitals or charges to order, or atoms to pair."], "structure": {"origin_choice": 2, "cell": {"a": 5.536, "b": 7.83, "c": 8.949}, "sites": [["Au", "2a", 0.25, 0.25, 0.096], ["In", "2a", 0.25, 0.25, 0.7995], ["In", "2b", 0.25, 0.75, 0.9258], ["In", "4e", 0.25, 0.0537, 0.3513], ["S", "2b", 0.25, 0.75, 0.2447], ["S", "4e", 0.25, 0.5127, 0.6306]], "relaxed_in": "r²SCAN+rVV10", "starting_structure": "a calculated one from the Alexandria database"}, "values": {"band_gap_eV": 0.0, "band_gap_with_spin_orbit_eV": 0.0}, "ground_state": {"method": "r²SCAN+rVV10", "program": "dft", "energy_above_hull_meV_per_atom": 122, "band_gap_eV": 0.0, "band_gap_with_spin_orbit_eV": 0.0, "magnetic_order": "none"}, "notes_on_the_results": {"notes": ["When HSE06 is made self-consistent with spin–orbit coupling, there is still no gap.", "The remaining notes are on the crystal's structure and ground state.", "The crystal's relaxation began in space group Pmn2_1 with 16 atoms in the primitive cell, and ended within 0.03 Å of the higher symmetry of space group Pmmn."]}, "run_times": {"this_property": ["HSE06 single point with band energies (16 atoms, 54 k-points, bands at 10 k-points): 42 s on 16 vCPUs (AMD EPYC).", "r²SCAN+SOC single point with band energies (16 atoms, 72 k-points, with a search for the band edges over many further k-points): 27 s on 16 vCPUs (AMD EPYC).", "HSE06+SOC single point with band energies (16 atoms, 54 k-points, bands at 2 k-points): 7.2 min on 16 vCPUs (AMD EPYC).", "r²SCAN single point (16 atoms, 24 k-points): 13 s on 4 vCPUs (AMD EPYC).", "r²SCAN single point (16 atoms, 240 k-points): 15 s on 16 vCPUs (AMD EPYC).", "r²SCAN single point with band energies (16 atoms, 120 k-points, bands at 135 k-points): 13 s on 16 vCPUs (AMD EPYC).", "Together these used 2.4 vCPU-hours."]}}